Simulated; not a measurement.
{"formula": "C5H5BrCuIN2", "space_group": "P2_1/c", "property": "Bader charges", "method": {"name": "r²SCAN+rVV10, with Bader's analysis of the density", "program": "our DFT code", "known_error": "In our tests on over 100 crystals, our DFT code's and VASP's mean charges of an element differed by 0.01 e in the median, and by about 0.3 e at most, in perchlorates, where our DFT code's match a calculation with all the electrons."}, "notes": ["Sites are numbered by element in the order of the structure's list, and are given only where an element's atoms differ by 0.05 e or more.", "A Bader charge is not an oxidation state: in a salt it's usually smaller, and in an alloy it also counts how the atoms share the space.", "Our own script averages the atoms' charges, and gives any maximum of the density on a bond between two like atoms of a non-metal or metalloid to those atoms.", "The values leave out spin–orbit coupling.", "The remaining notes are on the crystal's structure and ground state.", "r²SCAN binds monovalent Cu in halides too weakly against divalent Cu and the metal, by 0.3 to 0.5 eV for each Cu atom in our tests against measurement. So it makes the real CuCl, CuBr and CuI unstable, and halides with less Cu too stable.", "r²SCAN+rVV10 puts Cu's and Ag's filled d levels too high, so such a compound's gap is typically 0.6 to 1.1 eV too narrow, and can close."], "values": {"mean_charges_e": {"Cu": 0.46, "C": 0.3, "N": -1.29, "H": 0.23, "I": -0.46, "Br": -0.08}, "charges_of_unlike_sites_e": {"C1": 0.56, "C2": -0.09, "C3": 1.04, "C4": 0.0, "C5": -0.01, "H1": 0.1, "H2": 0.43, "H3": 0.08, "H4": 0.45, "H5": 0.09}, "mean_basin_volumes_Å3": {"Cu": 14.5, "C": 9.5, "N": 14.0, "H": 5.0, "I": 39.8, "Br": 35.9}}, "structure": {"cell": {"a": 8.704, "b": 4.104, "c": 21.569, "beta": 97.64}, "sites": [["Cu", "4e", 0.0395, 0.1789, 0.207], ["C", "4e", 0.1698, 0.5404, 0.5968], ["C", "4e", 0.2799, 0.6291, 0.5597], ["C", "4e", 0.3502, 0.2519, 0.1632], ["C", "4e", 0.434, 0.54, 0.577], ["C", "4e", 0.4687, 0.1545, 0.1289], ["N", "4e", 0.2037, 0.1405, 0.149], ["N", "4e", 0.3829, 0.0485, 0.7138], ["H", "4e", 0.05, 0.6145, 0.5853], ["H", "4e", 0.2908, 0.5539, 0.2305], ["H", "4e", 0.4136, 0.7366, 0.3567], ["H", "4e", 0.4772, 0.5976, 0.2153], ["H", "4e", 0.4754, 0.1188, 0.9495], ["I", "4e", 0.1486, 0.1673, 0.3252], ["Br", "4e", 0.2194, 0.6471, 0.9834]], "relaxed_in": "r²SCAN+rVV10", "starting_structure": "a measured one from the Crystallography Open Database"}, "ground_state": {"method": "r²SCAN+rVV10", "program": "our DFT code", "energy_above_hull_meV_per_atom": 239, "magnetic_order": "none"}, "run_times": {"this_property": ["Our DFT code, r²SCAN+rVV10 single point with Bader charges (60 atoms, 56 k-points): 51 s on 16 vCPUs (AMD EPYC)."]}}